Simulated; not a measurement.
{"series": "Loss of OMe2 from MH3(OMe2) as a neutral molecule, in the gas", "what_changes": "the central atom, M", "about": "These values are gathered from the members' own records, and the series may have further members that aren't given here. A pair of members is compared in the methods that have both. The methods disagree on it if two put it in opposite orders, each by more than any stated margin, and it's otherwise too close to tell if one is within that margin. Signs are counted likewise. A percentage is null where the mean size is within the margin. Agreement between methods doesn't show that they're right.", "quantities": [{"quantity": "the reaction's enthalpy at 298 K, in kJ/mol", "methods_and_checks": ["Single points, in Gaussian bases, on PBE0-D3(BJ) structures, with shared vibrational and spin–orbit terms. CCSD(T) is in a triple-zeta basis, with MP2's correction to quadruple zeta. A member may never have been made. The check that follows covers only the members that are marked as within it. On 25 measured binding enthalpies of neutral ligands (mostly CO on transition metals, and amines and ethers on group 13), ωB97M-V is off by a mean of 13 kJ/mol (12%), and misses the marks that were set beforehand."], "members": [{"member": "BH3(OMe2)", "note": "It's within the check.", "ωB97M-V": 81.5, "PBE0-D3(BJ)": 84.9, "r²SCAN-D4": 85.6, "ωB97M(2)": 83.2, "CCSD(T)": 80.6}, {"member": "AlH3(OMe2)", "note": "It's within the check.", "ωB97M-V": 97.5, "PBE0-D3(BJ)": 95.5, "r²SCAN-D4": 100.1, "ωB97M(2)": 97.1, "CCSD(T)": 99.0}, {"member": "GaH3(OMe2)", "note": "It's within the check.", "ωB97M-V": 63.6, "PBE0-D3(BJ)": 60.7, "r²SCAN-D4": 67.4, "ωB97M(2)": 66.7, "CCSD(T)": 67.8}, {"member": "InH3(OMe2)", "note": "It's within the check.", "ωB97M-V": 57.1, "PBE0-D3(BJ)": 52.3, "r²SCAN-D4": 58.0, "ωB97M(2)": 59.1, "CCSD(T)": 59.0}], "agreement": {"margin": 4.0, "all methods": {"on_each_member's_sign": {"agree": 4, "disagree": 0}, "on_each_pair's_order": {"agree": 6, "disagree": 0}}, "PBE0-D3(BJ) against ωB97M-V": {"on_each_member's_sign": {"agree": 4, "disagree": 0}, "on_each_pair's_order": {"agree": 6, "disagree": 0}, "mean_difference": -1.57, "mean_absolute_difference_as_percent_of_the_mean_size": 4.4, "mean_absolute_difference_in_changes_between_members_as_percent_of_their_mean_size": 18.3}, "r²SCAN-D4 against ωB97M-V": {"on_each_member's_sign": {"agree": 4, "disagree": 0}, "on_each_pair's_order": {"agree": 6, "disagree": 0}, "mean_difference": 2.85, "mean_absolute_difference_as_percent_of_the_mean_size": 3.8, "mean_absolute_difference_in_changes_between_members_as_percent_of_their_mean_size": 7.8}, "ωB97M(2) against ωB97M-V": {"on_each_member's_sign": {"agree": 4, "disagree": 0}, "on_each_pair's_order": {"agree": 6, "disagree": 0}, "mean_difference": 1.6, "mean_absolute_difference_as_percent_of_the_mean_size": 2.4, "mean_absolute_difference_in_changes_between_members_as_percent_of_their_mean_size": 7.8}, "CCSD(T) against ωB97M-V": {"on_each_member's_sign": {"agree": 4, "disagree": 0}, "on_each_pair's_order": {"agree": 6, "disagree": 0}, "mean_difference": 1.67, "mean_absolute_difference_as_percent_of_the_mean_size": 2.8, "mean_absolute_difference_in_changes_between_members_as_percent_of_their_mean_size": 11.3}}}, {"quantity": "the length of the bond that breaks, in Å", "methods_and_checks": ["Relaxed in PBE0-D3(BJ), in the DFT code. On 33 measured gas-phase bond lengths, PBE0-D3(BJ) is off by a mean of 0.009 Å (0.5%), and passes the marks that were set beforehand."], "members": [{"member": "BH3(OMe2)", "PBE0-D3(BJ)": 1.63}, {"member": "AlH3(OMe2)", "PBE0-D3(BJ)": 1.982}, {"member": "GaH3(OMe2)", "PBE0-D3(BJ)": 2.146}, {"member": "InH3(OMe2)", "PBE0-D3(BJ)": 2.385}]}]}